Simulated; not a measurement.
{"molecule": "HfCl4(C2H4)", "what": "The cross section and rate for the ionisation of tetrachloro(ethylene)hafnium by electrons, with its polarisability, in the gas", "formula": "C2H4Cl4Hf", "ligands": {"C2H4": "ethylene"}, "about": "Each species is calculated as one molecule in vacuum, in its lowest form found. Molecules are chosen to fill series, and some have never been made.", "series": ["The ions of HfCl4L (L neutral), in the gas"], "method": {"structure": "The lowest form found of the neutral, a singlet, from starts that the learned potential OrbMol-v2 proposed. It was relaxed in ωB97X-D3(BJ), in PySCF.", "cross_section": "The binary-encounter-Bethe (BEB) model of Kim and Rudd (Phys. Rev. A 50, 3954), a formula with no fitted constant, on the binding and kinetic energies of Hartree–Fock orbitals from PySCF 2.15.1. Those are in def2-TZVP. The level with the largest share (97%) of the orbital that ωB97X-D3(BJ)'s ion lacks is moved to ωB97M-V's vertical ionisation energy, as is any that lies above that, and the others keep Hartree–Fock's energies, which are often too deep. The rates depend strongly on those levels, so they're rougher than the peak. It's the total over all the ions that a collision gives, but leaves out excitation followed by autoionisation. Orbitals of like energies are listed together. Atoms beyond Ne have that basis uncontracted, and SBKJC core potentials, after Huo and Kim (Chem. Phys. Lett. 319, 576). Ionisation from those cores is left out.", "on_G₀W₀'s_levels": "The same sum, on ωB97X-D3(BJ)'s orbitals in that basis, with their binding energies from PySCF's G₀W₀ (density-fitted, by analytic continuation), and with no level moved. Each estimates a band of the photoelectron spectrum, without spin–orbit coupling, though beyond about 20 eV a real band often breaks up into satellites. Levels that DFT puts deeper than 40 eV only keep DFT's energies, and are marked so. A level's make-up is Löwdin's, in the free atoms' orbitals.", "dipole_and_polarisability": "ωB97M-V without its VV10 term, in PySCF, with all electrons in x2c-TZVPPall and diffuse functions. The polarisability is the electronic part alone, from the dipole in small static fields."}, "checks_against_measurements": ["On 1 measured peak cross section of a transition metal's compound, BEB on Hartree–Fock's levels is off by 0.30 Å² (2.0%), but that is too few to judge. BEB on G₀W₀'s levels is off by 9.7%.", "The rates, and the cross sections away from the peak, aren't checked.", "On 23 measured first photoelectron bands of transition metals' compounds (mostly closed shells), G₀W₀ is off by a mean of 0.25 eV (2.6%) and at most 0.7 eV, which passes the limit of 5% that was set beforehand. Their deeper levels aren't checked.", "On 16 measured polarisabilities (of hydrides, halides, three metallocenes and OsO4), ωB97M-V is off by a mean of 0.31 Å³ (3.6%), which passes the limit of 6% that was set beforehand, as do its trends. It had no case like this one, so this counts as unchecked."], "vertical_ionisation_energy_eV": {"ωB97M-V": 10.85, "PBE0-D3(BJ)": 10.45, "r²SCAN-D4": 10.19, "B2GP-PLYP-D3(BJ)": 10.84, "CCSD(T)": 11.05}, "Hartree–Fock_orbitals_[binding_eV,kinetic_eV,electrons]": [[11.4, 27.5, 2, "moved to the ionisation energy"], [12.4, 24.2, 4], [12.8, 23.3, 2], [13.4, 22.6, 4], [13.7, 21.8, 6], [14.3, 25.6, 6], [15.1, 28.1, 2], [15.2, 22.7, 2], [17.4, 34.6, 2], [18.9, 25.2, 2], [22.9, 33.8, 2], [29.3, 16.2, 6], [29.5, 31.2, 2], [30.0, 23.4, 2], [47.4, 43.1, 6], [84.1, 33.2, 2], [306.9, 435.9, 4]], "BEB_cross_section_Å²": {"12 eV": 0.137, "15 eV": 1.84, "20 eV": 6.82, "30 eV": 13.5, "50 eV": 18.9, "70 eV": 20.1, "100 eV": 19.5, "200 eV": 15.3, "500 eV": 8.88, "1000 eV": 5.35}, "its_peak": {"eV": 73, "Å²": 20.1}, "BEB_rate_coefficient_for_Maxwellian_electrons_m³_per_s": {"kT = 2 eV": {"value": 2.6e-16, "with_the_methods'_highest_and_lowest_ionisation_energies": [2.5e-16, 2.9e-16]}, "kT = 3 eV": {"value": 2.8e-15, "with_the_methods'_highest_and_lowest_ionisation_energies": [2.8e-15, 3e-15]}, "kT = 5 eV": {"value": 2.3e-14, "with_the_methods'_highest_and_lowest_ionisation_energies": [2.2e-14, 2.3e-14]}, "kT = 10 eV": {"value": 1.3e-13, "with_the_methods'_highest_and_lowest_ionisation_energies": [1.3e-13, 1.3e-13]}}, "on_G₀W₀'s_levels": {"G₀W₀_levels_[binding_eV,kinetic_eV,electrons,make-up]": [[11.1, 28.6, 2, "49% C 2p, 48% Cl 3p"], [11.6, 24.6, 4, "98% Cl 3p"], [11.9, 23.6, 2, "99% Cl 3p"], [12.5, 23.1, 4, "93% Cl 3p"], [12.8, 22.5, 6, "76% Cl 3p"], [13.2, 25.9, 6, "76% Cl 3p"], [14.1, 22.7, 2, "77% Cl 3p"], [14.1, 27.9, 2, "46% C 2p, 43% H 1s"], [15.9, 35.1, 2, "69% C 2p, 25% H 1s"], [17.4, 25.5, 2, "66% C 2p, 27% H 1s"], [20.6, 34.6, 2, "35% H 1s, 34% C 2s"], [24.5, 16.1, 4, "90% Cl 3s"], [24.9, 19.1, 4, "74% Cl 3s"], [25.2, 33.6, 2, "45% C 2s, 29% Cl 3s"], [43.0, 43.1, 6, "98% Hf 5p", "DFT's"], [75.3, 33.7, 2, "98% Hf 5s", "DFT's"], [280.8, 435.4, 4, "99% C 1s", "DFT's"]], "BEB_cross_section_Å²": {"12 eV": 0.192, "15 eV": 3.03, "20 eV": 8.69, "30 eV": 16.2, "50 eV": 21.9, "70 eV": 22.9, "100 eV": 22.0, "200 eV": 17.0, "500 eV": 9.8, "1000 eV": 5.89}, "its_peak": {"eV": 70, "Å²": 22.9}, "BEB_rate_coefficient_for_Maxwellian_electrons_m³_per_s": {"kT = 2 eV": 3.8e-16, "kT = 3 eV": 3.9e-15, "kT = 5 eV": 2.9e-14, "kT = 10 eV": 1.6e-13}, "agreement": "Its first level, at 11.10 eV, is 2% above ωB97M-V's vertical ionisation energy. Its peak is 14% above that on Hartree–Fock's levels, and its rate at kT = 3 eV is 39% above theirs."}, "in_ωB97M-V": {"dipole_moment_D": 3.27, "mean_polarisability_Å³": 17.8}, "atoms_in_ωB97X-D3(BJ)_Å": "Hf 0.000 0.000 0.000; Cl 2.005 -1.067 -0.552; Cl -0.561 0.874 -2.072; Cl -1.845 -1.393 0.337; Cl 0.112 2.004 1.212; C 1.364 -0.861 2.547; C 0.072 -0.970 2.852; H 1.871 0.099 2.552; H 1.967 -1.731 2.316; H -0.421 -1.935 2.882; H -0.524 -0.104 3.120", "run_times": ["ωB97X-D3(BJ) relaxations of a neutral species, with its vibrations, and its single points in four functionals and with spin–orbit coupling, and its ions at that structure, its Hartree–Fock orbitals and its dipole in small fields, in PySCF (11 atoms): 1,226 s on 8 vCPUs (AMD EPYC).", "ωB97X-D3(BJ) single points of a neutral and its cation, with the neutral's Hartree–Fock orbitals and G0W0 levels, in PySCF (11 atoms): 148 s on 8 vCPUs (AMD EPYC)."]}